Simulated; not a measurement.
{"series": "Cd through openings in monolayer 1H-TaS₂", "what_changes": "the opening", "about": "These values are gathered from the members' own records, and the series may have further members that aren't given here. A pair of members is compared in the methods that have both. The methods disagree on it if two put it in opposite orders, each by more than any stated margin, and it's otherwise too close to tell if one is within that margin. Signs are counted likewise. A percentage is null where the mean size is within the margin. Agreement between methods doesn't show that they're right.", "quantities": [{"quantity": "the barrier for one neutral atom to pass through, from where it lands on the upper face (0 where it falls into the opening; a low one can hide a deep trap, as it leaves out the energy to get away), in eV", "methods_and_checks": ["Plane-wave PAW DFT in our DFT code, on a neutral, free-standing sheet. r²SCAN+rVV10 (in TaS₂ and NbS₂, rev-vdW-DF2) relaxed the minima and paths, which the learned potential PET-MAD-S 1.6 proposed, and the other functionals are single points at its structures. The barriers are unchecked, as we found no measured one for a metal's passage through a known opening. Against related measurements, mostly on supported sheets or bulk crystals, r²SCAN+rVV10 missed two of our marks. Taking a top under the free atom's energy plus 0.3 eV as passable, it gave 4 of 5 reported outcomes (3 of them inferred with DFT's help), but not the only one that was blocked, Au at bilayer silica. For K on graphene it gave a binding 46% (0.46 eV) stronger, and a height just over 7% lower, than those on graphite, against marks of 25% and 7%. It met our marks on 6 bond lengths in graphene's holes (1.2% off on average; 4 are EXAFS fits of N-doped carbon powders) and on adatoms' sites and magnetism (5 of 6 right, but not Co's site). The search can miss a lower path or minimum. A second one, with other random starts and twice the effort, moved 5 of 58 random cases' barriers by over 0.1 eV: one down by 0.4 eV (53%), and four up by 8 to 14%. Another learned potential led DFT to a barrier over 0.1 eV lower in 2 of 27 (by 4 to 5%), and to such a deeper minimum in 1 of 28 (by 7% of its binding). Cells about twice as large moved 10 barriers by 0.05 eV on average (1.5% of their mean, but 45% of the smallest), and their binding energies by up to 7%, though the cases that depend most on the k-mesh weren't among them. In 4 cases VASP, on the same structures, differed by up to 0.02 eV in the barrier (at most 8%) and up to 0.13 eV in the binding energy (29% of that one)."], "members": [{"member": "O in place of one S of the upper face", "rev-vdW-DF2": 3.97, "r²SCAN+rVV10": 3.92, "RPBE": 3.81}, {"member": "no defect", "rev-vdW-DF2": 4.31, "r²SCAN+rVV10": 4.41, "RPBE": 4.45}, {"member": "one S vacancy in the upper face", "note": "On the way from below the atom meets a trap, out of which it has to climb about 4.2 eV in rev-vdW-DF2, more than the barrier from that side.", "rev-vdW-DF2": 4.1, "r²SCAN+rVV10": 4.0, "RPBE": 4.1}, {"member": "one Ta vacancy", "note": "From above the atom relaxes as far as it does from below, so no barrier was found on the way in. What holds it back is the depth of its minimum. Another drop stopped further out, at a height of 2.0 Å and 0.9 eV higher in rev-vdW-DF2, and the hop in from there wasn't climbed. In rev-vdW-DF2 the opening holds the atom 1.9 eV more tightly than the perfect sheet does, so getting away costs more than passing.", "rev-vdW-DF2": 0.0}, {"member": "two S vacancies, one in each face and as close as they can be", "rev-vdW-DF2": 2.34, "r²SCAN+rVV10": 2.31, "RPBE": 2.78}], "agreement": {"margin": 0.1, "all methods": {"on_each_member's_sign": {"agree": 4, "disagree": 0}, "on_each_pair's_order": {"agree": 5, "disagree": 0, "too_close_to_tell": 1}}, "r²SCAN+rVV10 against rev-vdW-DF2": {"on_each_member's_sign": {"agree": 4, "disagree": 0}, "on_each_pair's_order": {"agree": 5, "disagree": 0, "too_close_to_tell": 1}, "mean_difference": -0.02, "mean_absolute_difference_as_percent_of_the_mean_size": 1.9, "mean_absolute_difference_in_changes_between_members_as_percent_of_their_mean_size": 10.3}, "RPBE against rev-vdW-DF2": {"on_each_member's_sign": {"agree": 4, "disagree": 0}, "on_each_pair's_order": {"agree": 6, "disagree": 0}, "mean_difference": 0.105, "mean_absolute_difference_as_percent_of_the_mean_size": 5.0, "mean_absolute_difference_in_changes_between_members_as_percent_of_their_mean_size": 32.1}}}, {"quantity": "the atom's binding energy in the deepest minimum that was found at the opening with the sheet's atoms in their places, from the free atom (positive where it binds), in eV", "methods_and_checks": ["Plane-wave PAW DFT in our DFT code, on a neutral, free-standing sheet. r²SCAN+rVV10 (in TaS₂ and NbS₂, rev-vdW-DF2) relaxed the minima and paths, which the learned potential PET-MAD-S 1.6 proposed, and the other functionals are single points at its structures. The barriers are unchecked, as we found no measured one for a metal's passage through a known opening. Against related measurements, mostly on supported sheets or bulk crystals, r²SCAN+rVV10 missed two of our marks. Taking a top under the free atom's energy plus 0.3 eV as passable, it gave 4 of 5 reported outcomes (3 of them inferred with DFT's help), but not the only one that was blocked, Au at bilayer silica. For K on graphene it gave a binding 46% (0.46 eV) stronger, and a height just over 7% lower, than those on graphite, against marks of 25% and 7%. It met our marks on 6 bond lengths in graphene's holes (1.2% off on average; 4 are EXAFS fits of N-doped carbon powders) and on adatoms' sites and magnetism (5 of 6 right, but not Co's site). The search can miss a lower path or minimum. A second one, with other random starts and twice the effort, moved 5 of 58 random cases' barriers by over 0.1 eV: one down by 0.4 eV (53%), and four up by 8 to 14%. Another learned potential led DFT to a barrier over 0.1 eV lower in 2 of 27 (by 4 to 5%), and to such a deeper minimum in 1 of 28 (by 7% of its binding). Cells about twice as large moved 10 barriers by 0.05 eV on average (1.5% of their mean, but 45% of the smallest), and their binding energies by up to 7%, though the cases that depend most on the k-mesh weren't among them. In 4 cases VASP, on the same structures, differed by up to 0.02 eV in the barrier (at most 8%) and up to 0.13 eV in the binding energy (29% of that one)."], "members": [{"member": "O in place of one S of the upper face", "rev-vdW-DF2": 0.49, "r²SCAN+rVV10": 0.73, "RPBE": 0.02}, {"member": "no defect", "rev-vdW-DF2": 0.51, "r²SCAN+rVV10": 0.62, "RPBE": 0.01}, {"member": "one S vacancy in the upper face", "rev-vdW-DF2": 1.03, "r²SCAN+rVV10": 1.3, "RPBE": 0.46}, {"member": "one Ta vacancy", "rev-vdW-DF2": 2.45, "r²SCAN+rVV10": 3.19, "RPBE": 1.84}, {"member": "two S vacancies, one in each face and as close as they can be", "rev-vdW-DF2": 1.38, "r²SCAN+rVV10": 1.75, "RPBE": 0.79}], "agreement": {"margin": 0.1, "all methods": {"on_each_member's_sign": {"agree": 3, "disagree": 0, "too_close_to_tell": 2}, "on_each_pair's_order": {"agree": 9, "disagree": 0, "too_close_to_tell": 1}}, "r²SCAN+rVV10 against rev-vdW-DF2": {"on_each_member's_sign": {"agree": 5, "disagree": 0}, "on_each_pair's_order": {"agree": 9, "disagree": 0, "too_close_to_tell": 1}, "mean_difference": 0.346, "mean_absolute_difference_as_percent_of_the_mean_size": 29.5, "mean_absolute_difference_in_changes_between_members_as_percent_of_their_mean_size": 29.0}, "RPBE against rev-vdW-DF2": {"on_each_member's_sign": {"agree": 3, "disagree": 0, "too_close_to_tell": 2}, "on_each_pair's_order": {"agree": 9, "disagree": 0, "too_close_to_tell": 1}, "mean_difference": -0.548, "mean_absolute_difference_as_percent_of_the_mean_size": 46.8, "mean_absolute_difference_in_changes_between_members_as_percent_of_their_mean_size": 7.7}}}]}